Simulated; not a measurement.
{"formula": "HoCoGa5", "space_group": "P4/mmm", "property": "optical response and colour of a metal", "method": {"name": "r²SCAN", "program": "our DFT code", "known_error": "In our tests on 21 metals, its reflectance near 633 nm missed the measured one by 4 percentage points in the median, but by 19 to 28 in copper, TiN and AuAl₂, and in an earlier test by 38 in VN."}, "notes": ["The spectrum is that of independent particles, without local fields or spin–orbit coupling. The free electrons' damping isn't calculated, but taken as 0.1 eV. The transitions between bands are smeared by 0.1 eV, and their lifetimes, which would smooth peaks and dips, are left out.", "A reflectance is a flat surface's at normal incidence, and the colour is that of its mirror reflection in daylight. They and ε are means over polarisations. The film is free-standing and has that mean ε, and the sunlight is AM1.5G. The sphere is far smaller than the wavelength, and a value for a range is a mean over photon energy. The dip is the lowest clear local minimum from 390 to 750 nm, and its place is only rough.", "The 4f electrons of Ho are held in the core, so every transition from or to them is missing.", "The lowest plasmon is taken as the first energy at which ε₁ rises through zero with an ε₂ under 2, or under 5 if that zero is sharp. The strongest peak of energy loss can lie far higher. Over 8 eV ε₁ often grazes zero, so the plasmon can be many eV wide, and another zero could have counted. Its energy hasn't been tested against measurement.", "The remaining notes are on the crystal's structure and ground state.", "Ho is calculated as trivalent, with its 4f electrons held in the core, so their moment and levels are left out. Its PAW file is pslibrary's, regenerated with an added f projector that was set by agreement with VASP."], "values": {"unscreened_plasma_energy_of_free_electrons_eV": 4.82, "least_unscreened_plasma_energy_over_polarisations_eV": 3.68, "polarisation_of_plasmon_and_onset": "across c", "lowest_plasmon_eV": 14.97, "interband_onset_eV": null, "reflectance_percent": {"450 nm": 61, "550 nm": 53, "633 nm": 51, "650 nm": 52}, "permittivity_at_633_nm": {"ε1": 8.1, "ε2": 23}, "dip_in_reflectance": {"wavelength_nm": 620, "reflectance_percent": 51}, "interband_ε2": {"0.5 eV": 35, "0.75 eV": 33, "1 eV": 28, "1.25 eV": 25, "1.5 eV": 23, "2 eV": 23, "3 eV": 23, "5 eV": 8.0}, "colour_CIELAB": {"L*": 78, "a*": 0, "b*": -7, "C*": 7}, "sunlight_absorbed_by_an_opaque_piece_percent": 41, "daylight_through_a_10_nm_film_percent": 16, "width_of_hyperbolic_range_eV": 0.0, "absorption_of_a_small_sphere_in_water_um2_per_um3": {"400 to 700 nm": 9.2, "700 to 1350 nm": 5.2}, "mean_interband_ε2_from_800_to_2500_nm": 29}, "structure": {"cell": {"a": 4.171, "c": 6.736}, "sites": [["Ho", "1a", 0, 0, 0], ["Co", "1b", 0, 0, 0.5], ["Ga", "1c", 0.5, 0.5, 0], ["Ga", "4i", 0, 0.5, 0.311]], "relaxed_in": "r²SCAN", "starting_structure": "a calculated one from the Materials Project"}, "ground_state": {"method": "r²SCAN", "program": "our DFT code", "energy_above_hull_meV_per_atom": 0, "magnetic_order_without_4f_moments": "none"}, "notes_on_the_results": {"notes": ["The free electrons' plasma energy is 4.82 eV (5.3 across c and 3.7 along c). The plasmon is given for light polarised across c, where the crystal conducts best. That polarisation's ε₁ first rises through zero at 1.45 eV, but with an ε₂ of 21 that is too damped to count as a plasmon. The lowest zero that is sharp, or has little loss, is the plasmon at 14.97 eV.", "Up to 8 eV, the mean ε₂ of the transitions between bands has a local peak of 33 at 2.5 eV. For light polarised across c, the ε₂ of the transitions between bands is already over 1 at 0.3 eV, the lowest energy that is looked at, so no onset is given. A clear window, in which it stays under 1 just above the plasmon, is looked for only where the plasmon lies under 5 eV.", "At 633 nm, depending on the polarisation, it reflects 48% across c and 58% along c, a contrast of 10 points.", "The absorption of a small sphere of it in water has no strong, clear peak between 0.5 and 5 eV, but rises to 66 μm² per μm³ by 5 eV. The sphere's plasmon needs ε₁ near −3.5 and a small ε₂.", "From 0.65 eV to 1.45 eV, ε₁ is negative for one polarisation and positive for another, and that is the widest of several such stretches. But to count as hyperbolic it has to be larger in size than ε₂ in both, and no such range is 0.05 eV wide. Within that stretch it comes nearest at 1.03 eV, where ε is −11 + 29i across c and 12 + 33i along c."]}, "run_times": {"this_property": ["Our DFT code, r²SCAN single point with independent-particle optics (7 atoms, 512 k-points, 46 empty bands): 3.9 min on 4 vCPUs (AMD EPYC)."]}}